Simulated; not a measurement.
{"material": "amorphous Ge₄₈Se₃₈Te₁₄", "family": "selector and phase-change alloys", "design": {"base": "Ge", "second": "Te", "second_percent": 14, "third": "Se", "third_percent": 38, "fourth": null, "fourth_percent": 0}, "nominal_atomic_percent": {"Ge": 48.0, "Se": 38.0, "Te": 14.0}, "method": "One cell of this glass, which learned potentials quenched from the melt and DFT then relaxed. One cell's values scatter about the glass's. The melts were cooled under a load, which was chosen to bring six trial glasses near their measured densities. So fast a quench leaves more disorder than a real glass has, and the composition may really crystallise or unmix. VASP then calculated the cells in r²SCAN+rVV10 at one k-point, without spin. A cell counts as relaxed if no force is over 0.15 eV/Å. A learned potential proposes how the ions follow a strain or a field, and directions in which it slides are pinned. That can leave one cell's modulus a fifth too high. The moduli are Voigt's averages, an upper bound. Neighbours are counted within 0.4 Å of the sum of their covalent radii but not across four-membered rings, and their means are over the atoms. The mean bond length averages each kind of bond's median. The formation energy is from the elements' crystals and molecules, whose runs had their own cutoff and k-meshes, with no correction. The electrons' responses are plain r²SCAN's. The spectrum is of independent electrons on a finer mesh, with the empty bands raised by HSE06's shift. Tauc's line is fitted where α is 100,000 to 400,000 per cm. The index is at 1550 nm, from that spectrum alone. The index leaves out the defects' absorption, below the Tauc gap or under 0.25 eV in r²SCAN. A nearly gapless cell's index can be a fifth from the others'.", "check_against_measurements": {"summary": "Against measurements on chalcogenide films and glasses, this method's mean error, and its root-mean-square error in a change, were: density 3% low and 4% (32 cases, and 1 with no value); Young's modulus 14% low and 20% (32 cases); index 7% high and 11% (18 cases); dielectric constant κ 4% high and 24% (8 cases, and 2 with no value); Tauc gap 22% low and 29% (27 cases). Over amorphous materials of all sorts, they were 1% high and 2% for 50 bond lengths, and 1% high and 13% for 53 coordination numbers. Between like materials the Tauc gap did no better than predicting no change. There were too few cases to judge dielectric constant κ. No formation energy or thermal conductivity was compared.", "properties": {"density": {"bar": "met", "least_change_taken_as_resolved": "10%"}, "Young's modulus": {"bar": "missed, with an error in a change of 20%, against a bar of 13% and 44% for predicting no change", "least_change_taken_as_resolved": "22%"}, "refractive index": {"bar": "missed, with an error in a change of 11%, against a bar of 3.5% and 22% for predicting no change", "least_change_taken_as_resolved": "13%"}, "mean bond length": {"bar": "missed, with an error in a change of 2.7% among films, against a bar of 2% and 22% for predicting no change", "least_change_taken_as_resolved": "4%"}, "mean coordination number": {"bar": "missed, with an error in a change of 13% (15% among films), against a bar of 10% and 69% for predicting no change", "least_change_taken_as_resolved": "17%"}}, "failed": {"Tauc gap, between like materials": "an error in a change of 29%, against a bar of 9% and 24% for predicting no change"}}, "atoms_in_the_cell": {"Ge": 48, "Se": 38, "Te": 14}, "density_g_per_cm3": 4.93, "youngs_modulus_gpa": 26.484, "mean_coordination": 2.94, "mean_bond_length_angstrom": 2.562, "formation_energy_ev_per_atom": -0.072, "refractive_index": 3.747, "tauc_gap_ev": 1.022, "bulk_modulus_gpa": 20.061, "shear_modulus_gpa": 10.346, "hse06_gap_between_levels_at_gamma_ev": 0.301, "failures": ["It gave no response to a field. Its gap in r²SCAN is under 0.25 eV, which is too narrow for a finite field."], "structure_from_the_learned_potential": {"cubic_cell_side_angstrom": 13.99, "positions_angstrom": {"Ge": [[5.568, 1.296, 2.552], [11.522, 12.677, 3.048], [5.538, 0.085, 5.835], [3.335, 11.361, 3.683], [2.799, 12.97, 10.45], [2.329, 13.252, 12.969], [12.7, 9.985, 6.962], [0.562, 5.159, 11.059], [13.349, 3.466, 1.875], [10.457, 5.455, 13.402], [1.046, 6.405, 13.213], [3.736, 2.945, 5.863], [3.478, 2.754, 0.808], [9.779, 12.834, 10.425], [12.254, 3.631, 13.685], [5.906, 1.196, 12.846], [1.881, 8.81, 6.2], [0.5, 3.048, 5.016], [0.623, 0.652, 7.453], [0.678, 5.498, 2.261], [8.73, 9.66, 11.286], [8.814, 7.524, 9.992], [5.174, 8.263, 10.542], [1.946, 1.741, 12.988], [11.366, 0.937, 6.15], [11.528, 3.844, 3.537], [5.89, 0.892, 10.307], [3.068, 7.137, 4.715], [3.303, 6.8, 9.729], [8.4, 5.066, 10.16], [11.283, 6.932, 5.266], [11.563, 12.923, 8.703], [5.5, 8.958, 3.008], [8.145, 2.978, 5.395], [8.462, 6.889, 3.945], [12.395, 0.084, 1.046], [7.812, 11.631, 4.094], [5.552, 8.484, 13.724], [8.305, 3.306, 1.574], [13.812, 10.55, 13.779], [10.241, 12.384, 12.879], [10.37, 2.336, 10.893], [12.067, 5.781, 9.392], [10.254, 9.389, 1.974], [1.798, 12.296, 8.088], [4.669, 10.578, 5.82], [4.868, 10.58, 11.983], [6.047, 5.881, 7.422]], "Se": [[6.233, 12.061, 6.847], [7.287, 0.215, 4.208], [5.175, 12.443, 10.204], [6.288, 4.394, 9.446], [9.763, 2.255, 3.473], [3.003, 4.88, 11.07], [1.519, 2.944, 7.331], [11.246, 6.77, 11.519], [0.071, 7.793, 7.365], [13.904, 2.8, 12.039], [7.184, 10.459, 12.946], [13.68, 0.523, 5.177], [12.292, 3.925, 5.782], [10.716, 5.997, 2.866], [9.796, 8.943, 4.503], [5.856, 11.247, 2.48], [6.042, 8.611, 5.275], [5.335, 3.449, 13.421], [6.729, 8.09, 8.633], [10.883, 1.724, 0.109], [3.129, 8.925, 2.766], [6.653, 7.466, 1.639], [8.757, 3.877, 12.212], [4.475, 13.609, 0.023], [10.859, 12.429, 6.519], [8.654, 0.856, 9.757], [10.776, 10.02, 12.372], [3.517, 5.973, 7.506], [6.194, 6.791, 12.158], [0.725, 6.221, 4.468], [13.413, 7.014, 0.911], [12.43, 1.208, 8.569], [5.557, 1.924, 7.284], [8.496, 11.107, 9.41], [0.384, 1.318, 1.789], [10.203, 4.013, 8.937], [1.677, 11.868, 0.8], [9.398, 11.806, 2.021]], "Te": [[10.755, 7.993, 8.304], [7.705, 0.755, 0.74], [1.066, 8.171, 10.081], [3.007, 1.615, 10.457], [12.902, 12.978, 12.688], [6.31, 3.82, 3.503], [2.924, 5.476, 0.936], [0.851, 11.111, 5.416], [12.781, 10.378, 2.371], [2.221, 8.648, 12.664], [8.991, 5.556, 6.19], [13.573, 11.259, 9.286], [3.461, 9.836, 8.025], [3.301, 0.449, 4.614]]}}, "structure_relaxed_by_dft": {"cubic_cell_side_angstrom": 14.072, "positions_angstrom": {"Ge": [[5.675, 1.22, 2.394], [11.597, 12.839, 3.068], [5.556, 0.209, 5.773], [3.294, 11.467, 3.715], [2.792, 13.073, 10.479], [2.332, 13.366, 13.044], [12.776, 9.894, 7.064], [0.599, 5.205, 11.104], [13.428, 3.502, 1.874], [10.629, 5.511, 13.393], [0.961, 6.481, 13.333], [3.572, 2.979, 5.717], [3.513, 2.766, 0.883], [9.837, 12.915, 10.513], [12.381, 3.68, 13.735], [5.952, 1.103, 12.859], [1.972, 8.787, 6.287], [0.436, 2.997, 5.004], [0.571, 0.61, 7.457], [0.707, 5.516, 2.345], [8.799, 9.725, 11.348], [8.753, 7.582, 10.063], [5.243, 8.347, 10.688], [2.027, 1.807, 13.058], [11.367, 0.787, 6.055], [11.555, 3.847, 3.485], [5.947, 0.901, 10.302], [3.156, 7.094, 4.764], [3.364, 6.859, 9.959], [8.479, 5.102, 10.181], [11.308, 6.851, 5.33], [11.596, 12.945, 8.745], [5.561, 9.076, 3.096], [8.149, 2.927, 5.319], [8.515, 6.943, 4.02], [12.423, 0.115, 0.989], [7.785, 11.712, 4.243], [5.68, 8.559, 13.863], [8.422, 3.264, 1.444], [13.896, 10.66, 13.924], [10.301, 12.384, 12.971], [10.477, 2.398, 10.936], [12.122, 5.871, 9.279], [10.389, 9.482, 2.159], [1.735, 12.287, 8.154], [4.662, 10.782, 5.881], [4.873, 10.742, 12.038], [6.008, 5.883, 7.508]], "Se": [[6.2, 12.316, 6.919], [7.343, 0.198, 4.151], [5.182, 12.491, 10.195], [6.32, 4.466, 9.569], [9.815, 2.231, 3.376], [3.058, 4.992, 11.386], [1.453, 2.922, 7.331], [11.489, 6.773, 11.528], [0.154, 7.817, 7.513], [14.043, 2.833, 12.113], [7.223, 10.564, 12.994], [13.749, 0.435, 5.171], [12.302, 3.886, 5.744], [10.721, 6.056, 2.895], [9.908, 8.959, 4.623], [5.868, 11.36, 2.523], [6.054, 8.793, 5.39], [5.375, 3.358, 13.499], [6.728, 8.129, 8.71], [10.95, 1.797, 0.025], [3.185, 8.938, 2.85], [6.848, 7.625, 1.763], [8.855, 3.94, 12.246], [4.583, 13.475, 13.94], [10.861, 12.408, 6.553], [8.714, 0.867, 9.842], [10.868, 10.03, 12.407], [3.509, 6.021, 7.736], [6.354, 6.87, 12.292], [0.765, 6.239, 4.568], [13.479, 7.059, 1.052], [12.412, 1.161, 8.511], [5.517, 2.15, 7.112], [8.521, 11.194, 9.484], [0.331, 1.311, 1.751], [10.274, 4.056, 8.942], [1.706, 11.961, 0.809], [9.455, 11.861, 2.203]], "Te": [[10.655, 8.059, 8.303], [7.817, 0.68, 0.636], [1.142, 8.318, 10.24], [3.049, 1.641, 10.506], [12.968, 13.081, 12.707], [6.406, 3.792, 3.354], [2.906, 5.494, 0.922], [0.874, 11.088, 5.445], [12.934, 10.512, 2.552], [2.163, 8.792, 12.876], [8.97, 5.484, 6.233], [13.602, 11.284, 9.362], [3.53, 9.94, 8.112], [3.285, 0.411, 4.571]]}}, "run_times": ["melt and quench on a learned NEP in LAMMPS, and an anneal on PET-MAD-S 1.6, 6 runs (100 atoms): 741 to 1,257 s each on 4 vCPUs (AMD EPYC, Intel Xeon).", "r²SCAN+rVV10 relaxation in VASP, 6 runs (100 atoms): 413 to 1,006 s each on 16 vCPUs (AMD EPYC, Intel Xeon).", "r²SCAN response to a field in VASP, with no result, 2 runs: 92 to 5,742 s each on 16 vCPUs (AMD EPYC).", "r²SCAN+rVV10 elastic constants in VASP, 6 runs (100 atoms): 644 to 1,448 s each on 16 vCPUs (AMD EPYC, Intel Xeon).", "HSE06 levels in VASP, 4 runs (100 atoms): 111 to 236 s each on 16 vCPUs (AMD EPYC, Intel Xeon).", "r²SCAN optical spectrum in VASP, 4 runs (100 atoms): 358 to 863 s each on 16 vCPUs (AMD EPYC, Intel Xeon).", "r²SCAN response to a field in VASP, 2 runs (100 atoms): 2,691 to 2,714 s each on 16 vCPUs (AMD EPYC).", "r²SCAN+rVV10 force constants in VASP, 2 runs (100 atoms): 473 to 790 s each on 16 vCPUs (AMD EPYC, Intel Xeon)."]}